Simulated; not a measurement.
{"formula": "Sr4AsNTe", "space_group": "Cmcm", "property": "refractive index and optical absorption", "method": {"name": "r²SCAN+rVV10 by independent particles, moved to HSE06's gap, without excitons, local fields, phonons or spin–orbit coupling", "program": "dft", "known_error": "In our tests on 54 crystals with direct gaps over 1.2 eV, it missed the refractive index measured below the gap by 3% on average, while Abbe numbers were about a quarter too high, and absorption near the edge was often only half the measured."}, "notes": ["If p, d or f levels of Te form a band edge, spin–orbit coupling mixes them, which can brighten a weak or forbidden transition, though not one that parity forbids, and can shrink the spread between polarisations.", "The onsets share the error of HSE06's gap. In our tests on 150 semiconductors to which it gave 1 to 4 eV, HSE06 missed the measured gap by 0.3 eV on average, and was up to about 1 eV too narrow in ionic ones.", "Coordinates of k are in the reciprocal axes of the conventional cell.", "The remaining notes are on the crystal's structure and ground state.", "Without spin–orbit coupling, a narrow gap in r²SCAN+rVV10 of a compound of Sb, Te, Hg or Tl can be too wide as well as too narrow."], "caution": "Some of these results are doubtful; see the notes after them.", "structure": {"cell": {"a": 7.087, "b": 16.415, "c": 7.089}, "sites": [["Sr", "4c", 0, 0.0802, 0.25], ["Sr", "4c", 0, 0.4059, 0.25], ["Sr", "8d", 0.25, 0.25, 0], ["As", "4c", 0, 0.8861, 0.25], ["N", "4c", 0, 0.2529, 0.25], ["Te", "4c", 0, 0.6067, 0.25]], "relaxed_in": "r²SCAN+rVV10", "starting_structure": "a calculated one from the Alexandria database"}, "values": {"refractive_index_at_long_wavelengths": 2.53, "electronic_permittivity": 6.41, "refractive_index_at_589_nm": 2.91, "refractive_index_at_589_nm_by_polarisation": {"along a": 2.94, "along b": 2.82, "along c": 2.97}, "birefringence_at_long_wavelengths": 0.055, "birefringence_at_589_nm": 0.145, "abbe_number": null, "onset_of_direct_absorption_at_1_per_μm_eV": 1.79, "onset_above_band_gap_eV": 0.62, "onset_of_direct_absorption_at_10_per_μm_eV": 2.57, "direct_absorption_at_589_nm_per_μm": 3.4, "efficiency_of_an_ideal_solar_cell_0.5_μm_thick_by_direct_absorption_percent": 18.8}, "ground_state": {"method": "r²SCAN+rVV10", "program": "dft", "energy_above_hull_meV_per_atom": 13, "magnetic_order": "none"}, "notes_on_the_results": {"notes": ["Every transition is moved up by 0.55 eV, which makes the least direct gap 1.33 eV, as in HSE06. The band gap in HSE06 is 1.17 eV, and without phonons nothing is absorbed between the two.", "The transition across r²SCAN+rVV10's least direct gap, at the zone-boundary point k = (0, 1, 0), is weak: its Kane energy 2|p|²/m is 0.10 eV, as a mean over polarisations (0.15 along a, 0.00 along b and 0.15 along c). That is summed over the 2 transitions within about 0.03 eV of the lowest. The first transition at that point whose mean Kane energy is 1 eV or more lies 0.98 eV higher.", "Direct absorption that is under 1 per μm, but can still matter in a thick piece, begins at the least direct gap of 1.33 eV.", "Some polarisation reaches 1 per μm at 1.75 eV, and at 2.15 eV all of them do, a spread of 0.40 eV. By axis, it is first reached at 1.75 eV along a, 2.15 eV along b and 1.76 eV along c.", "Up to 8 eV, the mean ε₂, smoothed, has a peak of 8.2 at 3.9 eV.", "Light of 589 nm lies above the direct gap, so the index there is the real part of a complex one, which we haven't tested and which can change fast with the wavelength. The mean index rises by 0.1999 from 656 to 486 nm, for an Abbe number of 9.5, which doesn't count, since the crystal absorbs at or near those wavelengths.", "Sunlight (AM1.5G) offers 41.7 mA/cm² above the band gap of 1.17 eV, of which a film 500 nm thick on a mirror, with no reflection at its front, absorbs 23.9 by direct transitions. With only the radiative loss of a perfect absorber with that gap, a film's efficiency would be 18.8%."]}, "run_times": {"this_property": ["HSE06 single point (14 atoms, 36 k-points): 24 s on 16 vCPUs (AMD EPYC).", "r²SCAN+rVV10 single point with independent-particle optics, 2 runs (14 atoms, 90 k-points): 61 s (1 k-point for the optics, 63 empty bands) and 15 min (113 empty bands) on 4 vCPUs (AMD EPYC).", "Together these used 70 vCPU-minutes."]}}